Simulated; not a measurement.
{"formula": "Ba3LaTa3O12", "space_group": "R3m", "property": "elastic stiffness", "method": {"name": "r²SCAN, from the stresses under small strains with the atoms relaxed, at 0 K", "program": "dft", "known_error": "In our tests of r²SCAN on semiconductors and insulators without moments, the bulk modulus was typically 6% from the measured one (167 crystals), and the shear modulus 4%, mostly too high (57)."}, "notes": ["The values leave out spin–orbit coupling.", "The remaining notes are on the crystal's structure and ground state.", "In a wide-gap oxide of Ti, V, Nb, Ta, Mo or W, the gap in r²SCAN is typically 0 to 15% below the measured edge of absorption, by our tests."], "caution": "Some of these results are doubtful; see the notes after them.", "structure": {"cell": {"a": 5.751, "c": 27.678}, "sites": [["Ba", "3a", 0, 0, 0], ["Ba", "3a", 0, 0, 0.1546], ["Ba", "3a", 0, 0, 0.5776], ["La", "3a", 0, 0, 0.722], ["Ta", "3a", 0, 0, 0.2901], ["Ta", "3a", 0, 0, 0.4434], ["Ta", "3a", 0, 0, 0.8664], ["O", "9b", 0.1662, 0.8338, 0.3241], ["O", "9b", 0.1656, 0.8344, 0.9091], ["O", "9b", 0.1685, 0.8315, 0.078], ["O", "9b", 0.1689, 0.8311, 0.4934]], "relaxed_in": "r²SCAN", "starting_structure": "a calculated one from the Materials Project"}, "values": {"bulk_modulus_GPa": null, "shear_modulus_GPa": null, "young_modulus_GPa": null, "poisson_ratio": null, "elastically_stable": null, "elastic_constants_GPa": null, "density_g_per_cm3": 8.08}, "ground_state": {"method": "r²SCAN", "program": "dft", "energy_above_hull_meV_per_atom": 42, "magnetic_order": "none"}, "notes_on_the_results": {"notes": ["A strain of about 1% moves atoms by up to 0.29 Å, and that cell ends about 4 meV per atom below the relaxed crystal. So the crystal is unstable, or only a small barrier keeps it from a lower structure, and there are no reliable elastic constants. Atoms of the site La move furthest, one of them roughly along [120], under the strain ε₃ = +1%, ε₄ = −1.5% (x along a and y in the plane of a and b).", "A linear fit to the stresses all the same gives, in GPa, C₁₁ = 183, C₁₂ = 157, C₁₃ = 70.7, C₃₃ = 207, C₄₄ = −57.2, C₁₄ = −61.3 (atoms relaxed under strains of about 1%, x along a and y in the plane of a and b). By those the crystal would be mechanically unstable, but such a fit can't show that it is. These numbers may be far off, and don't count as results.", "That fit includes the lower structure's stress, so its numbers aren't this crystal's."]}, "run_times": {"this_property": ["r²SCAN relaxation in a fixed cell for the elastic constants, 4 runs (19 atoms, 108 k-points): from 42 s to 52 s (both of those: 9 steps) on 16 vCPUs (AMD EPYC), summing to 3.2 min."]}}